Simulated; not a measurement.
{"formula": "Y2Co2Zn3", "space_group": "C2/m", "property": "Bader charges", "method": {"name": "r²SCAN, with Bader's analysis of the density", "program": "our DFT code", "known_error": "In our tests on over 100 crystals, our DFT code's and VASP's mean charges of an element differed by 0.01 e in the median, and by about 0.3 e at most, in perchlorates, where our DFT code's match a calculation with all the electrons."}, "notes": ["Sites are numbered by element in the order of the structure's list, and are given only where an element's atoms differ by 0.05 e or more.", "A Bader charge is not an oxidation state: in a salt it's usually smaller, and in an alloy it also counts how the atoms share the space.", "Our own script averages the atoms' charges, and gives any maximum of the density on a bond between two like atoms of a non-metal or metalloid to those atoms.", "Electrons between the atoms, as in an electride, count as an atom's unless the density has a maximum there.", "The remaining notes are on the crystal's structure and ground state.", "r²SCAN puts the magnetic metals Cr, Fe and Co too low in energy beside many of their compounds, so one that has been made can seem unstable, most of all where that element is among its competing phases.", "r²SCAN can give a metal moments that are too large, or that the real one lacks, and can choose the wrong order."], "values": {"mean_charges_e": {"Y": 1.56, "Co": -0.93, "Zn": -0.42}, "charges_of_unlike_sites_e": {"Zn1": -0.46, "Zn2": -0.4}, "mean_basin_volumes_Å3": {"Y": 15.9, "Co": 18.3, "Zn": 17.9}}, "structure": {"cell": {"a": 9.697, "b": 4.326, "c": 6.117, "beta": 107.71}, "sites": [["Y", "4i", 0.3814, 0, 0.6531], ["Co", "4i", 0.0861, 0, 0.6724], ["Zn", "2a", 0, 0, 0], ["Zn", "4i", 0.286, 0, 0.1179]], "relaxed_in": "r²SCAN", "starting_structure": "a calculated one from the Alexandria database"}, "ground_state": {"method": "r²SCAN", "program": "our DFT code", "energy_above_hull_meV_per_atom": 122, "magnetic_order": "antiferromagnetic"}, "run_times": {"this_property": ["Our DFT code, r²SCAN single point with Bader charges (14 atoms, 432 k-points, spin-polarised): 2.0 min on 16 vCPUs (Intel Xeon)."]}}